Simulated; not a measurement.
{"formula": "BiFeO3", "space_group": "P4mm", "property": "piezoelectric response", "method": {"name": "PBEsol+U (U = 3.5 eV on Fe), from the Berry phases and stresses of strained cells, the Born charges and the vibrations at Γ, at 0 K", "program": "dft", "known_error": "In our tests of r²SCAN on three crystals like wurtzite, d₃₃ was 2 to 20% from the measured one, and a soft crystal's coefficients, or those whose electrons' and atoms' parts largely cancel, can be much further off; none of those tests was in PBEsol+U."}, "notes": ["The values leave out spin–orbit coupling.", "The remaining notes are on the crystal's structure and ground state.", "In our tests on oxides, the gap in r²SCAN with a U missed measured ones by 0.5 eV on average, and was about as often too wide as too narrow.", "With spin–orbit coupling a gap in r²SCAN+U is usually too narrow, so it needn't be nearer the real one than the gap without.", "r²SCAN+U can choose the wrong magnetic order, or give one to a crystal that really has none."], "structure": {"cell": {"a": 3.721, "c": 4.788}, "sites": [["Bi", "1a", 0, 0, 0], ["Fe", "1b", 0.5, 0.5, 0.4299], ["O", "1b", 0.5, 0.5, 0.8123], ["O", "2c", 0.5, 0, 0.2826]], "relaxed_in": "r²SCAN+U (U = 2.5 eV on Fe)", "starting_structure": "a calculated one from the Open Quantum Materials Database"}, "values": {"largest_longitudinal_e_C_per_m2": null, "largest_longitudinal_d_pC_per_N": null, "largest_shear_d_pC_per_N": null, "size_of_hydrostatic_d_pC_per_N": null, "largest_longitudinal_g_mV_m_per_N": null, "largest_thickness_coupling_k2_percent": null, "largest_shear_thickness_coupling_k2_percent": null, "largest_clamped_film_e31f_C_per_m2": null, "largest_harvesting_figure_GPa": null, "e_C_per_m2": null, "d_pC_per_N": null}, "ground_state": {"method": "r²SCAN+U", "program": "dft", "energy_above_hull_meV_per_atom": 19, "magnetic_order": "antiferromagnetic"}, "notes_on_the_results": {"notes": ["No reliable coefficients were found. Perturbation theory here doesn't take r²SCAN+U with spin, so the crystal was relaxed again in PBEsol+U, with a U of 3.5 eV on Fe. These results are for that crystal, and the structure that is given is the one from which it began. The new cell is 1.1% smaller, and its gap on the k-mesh is 1.71 eV. A vibration at Γ is imaginary, at 52i cm⁻¹, so in PBEsol+U the crystal would distort, unless zero-point motion or heat holds it. The response to a strain is given only at a minimum. That vibration's kinetic energy is 60% O, 26% Bi and 14% Fe. Moving the atoms along the vibration at 52i cm⁻¹ would lower the space group to Cm or Pm, or further, depending on how its components are combined.", "The remaining notes are on the crystal's structure and ground state.", "Another structure of this formula, a measured one (COD 2102909) in space group R3c, lies 15 meV per atom below the crystal."]}, "run_times": {"this_property": ["PBEsol+U single point (10 atoms, 72 k-points, spin-polarised): 4 s on 4 vCPUs (AMD EPYC).", "PBEsol+U relaxation (10 atoms, 72 k-points, spin-polarised, 9 steps): 20 s on 4 vCPUs (AMD EPYC).", "PBEsol+U relaxation (10 atoms, 288 k-points, spin-polarised, 2 steps): 6 s on 16 vCPUs (AMD EPYC).", "PBEsol+U single point with band energies, 2 runs (10 atoms, 288 k-points, spin-polarised): 9 s (bands at 6 k-points) and 17 s (bands at 54 k-points) on 4 vCPUs (AMD EPYC).", "PBEsol+U DFPT Γ-point phonons, permittivity and Born charges with their ground state (10 atoms, 108 k-points, 144-point k-mesh for the field's response in a reduced basis, spin-polarised): 5.3 min on 16 vCPUs (AMD EPYC).", "Together these used 90 vCPU-minutes."]}}